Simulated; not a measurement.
{"case": "In in place of Ge at the interface of GaAs on Ge(001)", "method": "The results below are calculated by density functional theory, and not measured. Each follows the name of its functional. The learned potential PET-MAD relaxed 104 starting structures. From its lowest and displacements of the best, r²SCAN in our DFT code (PAW, 500 eV, Gaussian smearing of 0.1 eV) relaxed 13 to 0.02 eV/Å on a shifted 3×3 k-mesh, and gave the listed sites' values on 7×7. The cell keeps the clean superlattice's size. HSE06, also in our DFT code, ran on the whole cell at r²SCAN's structures. Its value is its difference from r²SCAN on 2×2, added to r²SCAN's. Taking that on 2×2 with another shift instead moves the energies and shifts that are given by up to 0.03 eV. For 1 of HSE06's sites our DFT code warned that a state with a gap or unpaired electrons might lie lower, which wasn't pursued. Band edges are the bulk crystal's in the same functional, placed in the cell by the potential at its atoms. For the lower density, only each region's lowest site, and any undistorted rival of a distorted one, were relaxed again by r²SCAN in a wider cell, with spin where they had it and values on 4×4. The meshes leave a change of under about 0.03 eV between the densities unresolved. A site has spin only where a moment is given. Nothing has spin–orbit coupling.", "check_against_measurements": "Eight partition energies, of B, P and As between Si or Ge and SiGe and of Be and Zn at junctions on GaAs and InP, were compared with values worked out from measured concentrations, after scaling to the measured alloy where that differed. r²SCAN had the preferred side right in all eight and missed them by 0.05 eV (root mean square), and HSE06 by 0.07 eV, against 0.12 eV for guessing no preference. Arsenic was tested only against Ge, and the values on Si are means over two ordered alloys, of which that with 25% Ge gave P no preference. No measurement tested the segregation energies to the interface itself, the shifts, the offsets, any interstitial, any other dopant or host, or any other sort of junction.", "numerical_checks": "In 13 cases at such junctions, r²SCAN single points in VASP came within 0.02 eV of our DFT code's for one segregation energy each and any shift, and a finer k-mesh moved those by up to 0.02 eV. A longer search found no lower site for that energy. In eight more, with Li, Na, Cu, Br, Tl, Pb, Sc and Cd, r²SCAN in VASP came within 0.03 eV.", "limits": "This is one ordered interface at 0 K, with one dopant atom in each cell. It has no steps, dislocations, vacancies, clusters or second phases, which can dominate a real sample, and nothing tests whether so much of the dopant would dissolve.", "interface": "Calculated figures here are r²SCAN's, unless another method is named. The cell is a coherent (001) superlattice of 28 Å of Ge and 28 Å of GaAs, in the diamond and zinc-blende structures, at r²SCAN's lattice constant of Ge (a = 5.676 Å). The GaAs is stretched by 0.2% in the plane. Each interface has one plane of Ge and Ga in a chequered pattern, between a plane of Ge and one of As, which keeps it neutral. In r²SCAN the clean cell has a gap of only 0.23 eV on a k-mesh through Γ, so a small shift of the bands can move charge between the layers. The atoms and the period were relaxed in r²SCAN from the ideal lattice's sites. No other arrangement was tried, and there are no dislocations.", "definitions": "The segregation energy is that of the cell with In on the lowest site found at the interface, less that with it on the lowest found in one side's interior, both in place of Ge. It is negative where the dopant prefers the interface, which reaches from about 3.5 Å under the boundary to 3.6 Å over it. The boundary is the height at which Ge, below, meets GaAs. The energies in sites count from that lowest site at the interface. Every cell is neutral and has one dopant, so in an interior too the dopants form a sheet. Its carriers can pass to the other side, 1 to 2 nm away, so that reference isn't a bulk crystal's at a set Fermi level. The shift is the rise that the dopant gives to the bands of GaAs against those of Ge, from the electrostatic potential at each side's deep atoms, followed along its slope to the boundary. Only one of the cell's two interfaces is doped. An offset is the edge of GaAs less that of Ge. In was also tried as an interstitial, with DFT only where the potential put that near the lowest. Sites that replace different atoms are compared at the chemical potentials that the crystals Ge and GaAs set. It wasn't tried in place of Ga or As, where it may lie lower.", "dopant_density_in_1e14_per_cm2": 1.55, "segregation_energy_eV": {"from the interior of Ge": {"r2SCAN": -0.69, "HSE06": -0.72}}, "band_offset_shift_eV": {"r2SCAN": null, "HSE06": null}, "lowest_site_at_the_interface": {"relaxed_in": "r2SCAN", "place": "the first atomic layer of Ge", "sort": "in place of Ge", "height_over_the_boundary_A": 0.0, "neighbours": "2 As at 2.59 Å and 2 Ge at 2.61 Å", "replaces_atom": 79}, "band_offsets_eV": {"r2SCAN": {"clean": {"valence": -0.75, "conduction": -0.16}}, "HSE06": {"clean": {"valence": -0.8, "conduction": -0.23}}}, "at_a_lower_density_in_r2SCAN": {"dopant_density_in_1e14_per_cm2": 0.78, "segregation_energy_eV": {"from the interior of Ge": -0.64}, "band_offset_shift_eV": null, "neighbours_at_the_interface": "2 Ge at 2.58 Å and 2 As at 2.61 Å"}, "sites": [{"relaxed_in": "r2SCAN", "place": "the interior of Ge", "sort": "in place of Ge", "height_over_the_boundary_A": -15.6, "neighbours": "4 Ge at 2.55 to 2.56 Å", "replaces_atom": 33, "counts_as_the_interface": false, "energy_eV": {"r2SCAN": 0.69, "HSE06": 0.72}}, {"relaxed_in": "r2SCAN", "place": "the seventh atomic layer of Ge", "sort": "in place of Ge", "height_over_the_boundary_A": -8.5, "neighbours": "4 Ge at 2.55 to 2.56 Å", "replaces_atom": 53, "counts_as_the_interface": false, "energy_eV": {"r2SCAN": 0.7}}, {"relaxed_in": "r2SCAN", "place": "the third atomic layer of Ge", "sort": "in place of Ge", "height_over_the_boundary_A": -2.8, "neighbours": "4 Ge at 2.54 to 2.59 Å", "replaces_atom": 69, "counts_as_the_interface": true, "energy_eV": {"r2SCAN": 0.69}, "band_offset_shift_eV": {"r2SCAN": null}}, {"relaxed_in": "r2SCAN", "place": "the second atomic layer of Ge", "sort": "in place of Ge", "height_over_the_boundary_A": -1.4, "neighbours": "3 Ge at 2.54 to 2.60 Å and 1 Ga at 2.59 Å", "replaces_atom": 73, "counts_as_the_interface": true, "energy_eV": {"r2SCAN": 0.8}, "band_offset_shift_eV": {"r2SCAN": null}}, {"relaxed_in": "r2SCAN", "place": "the first atomic layer of Ge", "sort": "in place of Ge", "height_over_the_boundary_A": 0.0, "neighbours": "2 As at 2.59 Å and 2 Ge at 2.61 Å", "replaces_atom": 79, "counts_as_the_interface": true, "energy_eV": {"r2SCAN": 0.0, "HSE06": 0.0}, "band_offset_shift_eV": {"r2SCAN": null, "HSE06": null}}], "change_in_an_electrons_potential_energy": {"about": "In r²SCAN, with the dopant on that lowest site: the median over the other atoms in slices of 4 Å, against the deep atoms of Ge.", "height_over_the_boundary_A": [-25, -22, -18, -14, -10, -6, -2, 2, 6, 10, 14, 18, 22, 26, 28], "eV": [0.0, -0.01, -0.02, -0.01, 0.03, 0.08, 0.18, 0.33, 0.28, 0.24, 0.18, 0.13, 0.09, 0.04, 0.01]}, "why_null": ["For r²SCAN's shift, HSE06's shift, the lower density's shift and a shift in sites: the doped cell has a partly filled band or bent bands, so that the shift depends on where it's read."], "structures": {"about": "Cartesian positions in Å, both relaxed in r²SCAN. The doped one has the lowest site at the interface, and began from PET-MAD's relaxed structure. Atoms count from 1.", "cell": [[8.0271, 0.0, 0.0], [0.0, 8.0271, 0.0], [0.0, 0.0, 56.6825]], "boundary_z": 27.61, "clean": ["Ge 1.981 0.001 0.694", "Ge 5.995 4.014 0.694", "Ge 6.045 0.001 0.694", "Ge 2.031 4.014 0.694", "Ge 2.006 2.007 2.114", "Ge 6.020 6.021 2.114", "Ge 2.006 6.021 2.114", "Ge 6.020 2.007 2.114", "Ge 4.013 2.020 3.535", "Ge -0.001 6.034 3.535", "Ge 4.013 6.009 3.535", "Ge -0.001 1.995 3.535", "Ge -0.001 0.001 4.963", "Ge 4.013 4.015 4.963", "Ge 4.013 0.001 4.942", "Ge -0.001 4.015 4.942", "Ge 2.011 0.001 6.373", "Ge 6.024 4.015 6.373", "Ge 6.015 0.001 6.373", "Ge 2.001 4.015 6.373", "Ge 2.006 2.008 7.792", "Ge 6.020 6.022 7.792", "Ge 2.006 6.022 7.792", "Ge 6.020 2.008 7.792", "Ge 4.013 2.010 9.212", "Ge -0.001 6.024 9.212", "Ge 4.013 6.020 9.212", "Ge -0.001 2.007 9.212", "Ge -0.001 0.002 10.633", "Ge 4.013 4.015 10.633", "Ge 4.013 0.002 10.630", "Ge -0.001 4.015 10.630", "Ge 2.006 0.002 12.051", "Ge 6.020 4.015 12.051", "Ge 6.019 0.002 12.051", "Ge 2.005 4.015 12.052", "Ge 2.006 2.009 13.471", "Ge 6.019 6.022 13.471", "Ge 2.006 6.022 13.471", "Ge 6.019 2.009 13.471", "Ge 4.013 2.008 14.891", "Ge -0.001 6.021 14.891", "Ge 4.013 6.023 14.891", "Ge -0.001 2.009 14.891", "Ge -0.001 0.002 16.309", "Ge 4.013 4.015 16.309", "Ge 4.013 0.002 16.312", "Ge -0.001 4.015 16.312", "Ge 2.004 0.002 17.730", "Ge 6.017 4.015 17.730", "Ge 6.021 0.002 17.730", "Ge 2.008 4.015 17.730", "Ge 2.006 2.008 19.150", "Ge 6.019 6.022 19.150", "Ge 2.006 6.022 19.150", "Ge 6.019 2.008 19.150", "Ge 4.013 2.003 20.569", "Ge -0.001 6.017 20.569", "Ge 4.013 6.026 20.569", "Ge -0.001 2.013 20.569", "Ge -0.001 0.001 21.979", "Ge 4.013 4.015 21.979", "Ge 4.012 0.001 22.000", "Ge -0.001 4.015 22.000", "Ge 1.993 0.001 23.407", "Ge 6.007 4.014 23.407", "Ge 6.032 0.001 23.407", "Ge 2.018 4.014 23.407", "Ge 2.006 2.007 24.828", "Ge 6.019 6.021 24.828", "Ge 2.006 6.021 24.828", "Ge 6.019 2.007 24.828", "Ge 4.012 2.032 26.247", "Ge -0.001 6.046 26.247", "Ge 4.012 5.996 26.247", "Ge -0.001 1.982 26.247", "Ga -0.001 0.000 27.627", "Ga 4.013 4.014 27.627", "Ge 4.013 0.000 27.606", "Ge -0.001 4.014 27.606", "As 2.015 0.000 29.082", "As 6.029 4.013 29.082", "As 6.010 0.000 29.082", "As 1.997 4.013 29.082", "Ga 2.006 2.007 30.497", "Ga 6.020 6.020 30.497", "Ga 2.006 6.020 30.497", "Ga 6.019 2.006 30.497", "As 4.013 2.020 31.912", "As -0.001 6.034 31.912", "As 4.013 6.005 31.911", "As -0.001 1.992 31.912", "Ga -0.001 -0.001 33.339", "Ga 4.013 4.013 33.339", "Ga 4.013 -0.001 33.315", "Ga -0.001 4.013 33.315", "As 2.012 -0.001 34.741", "As 6.025 4.013 34.741", "As 6.014 -0.001 34.741", "As 2.001 4.013 34.741", "Ga 2.006 2.006 36.155", "Ga 6.020 6.019 36.155", "Ga 2.006 6.019 36.155", "Ga 6.020 2.006 36.155", "As 4.013 2.007 37.570", "As -0.001 6.021 37.570", "As 4.013 6.017 37.570", "As -0.001 2.004 37.570", "Ga 0.000 -0.001 38.985", "Ga 4.013 4.012 38.985", "Ga 4.013 -0.001 38.982", "Ga 0.000 4.012 38.982", "As 2.007 -0.001 40.398", "As 6.020 4.012 40.398", "As 6.019 -0.001 40.398", "As 2.006 4.012 40.398", "Ga 2.007 2.005 41.812", "Ga 6.020 6.019 41.812", "Ga 2.007 6.019 41.812", "Ga 6.020 2.005 41.812", "As 4.013 2.005 43.226", "As 0.000 6.018 43.226", "As 4.013 6.019 43.226", "As 0.000 2.006 43.226", "Ga 0.000 -0.001 44.639", "Ga 4.013 4.012 44.639", "Ga 4.013 -0.002 44.641", "Ga 0.000 4.012 44.641", "As 2.005 -0.001 46.054", "As 6.019 4.012 46.054", "As 6.022 -0.001 46.054", "As 2.008 4.012 46.054", "Ga 2.007 2.005 47.468", "Ga 6.020 6.019 47.468", "Ga 2.007 6.019 47.468", "Ga 6.020 2.005 47.468", "As 4.013 2.000 48.882", "As 0.000 6.014 48.882", "As 4.013 6.025 48.882", "As 0.000 2.011 48.882", "Ga 0.000 -0.001 50.284", "Ga 4.013 4.013 50.284", "Ga 4.013 -0.001 50.309", "Ga 0.000 4.013 50.309", "As 1.992 -0.001 51.712", "As 6.006 4.013 51.712", "As 6.034 -0.001 51.712", "As 2.021 4.013 51.712", "Ga 2.006 2.006 53.127", "Ga 6.020 6.020 53.127", "Ga 2.006 6.020 53.127", "Ga 6.020 2.006 53.127", "As 4.013 1.998 54.542", "As 0.000 6.011 54.542", "As 4.013 6.029 54.542", "As 0.000 2.016 54.542", "Ga 0.000 0.000 55.997", "Ga 4.013 4.014 55.997", "Ge 4.013 0.000 56.018", "Ge 0.000 4.014 56.018"], "doped": ["Ge 1.969 -0.027 0.641", "Ge 5.983 3.987 0.640", "Ge 6.033 -0.027 0.640", "Ge 2.020 3.987 0.640", "Ge 1.994 1.980 2.056", "Ge 6.008 5.994 2.056", "Ge 1.994 5.994 2.056", "Ge 6.008 1.980 2.056", "Ge 4.001 1.992 3.473", "Ge -0.012 6.006 3.473", "Ge 4.001 5.981 3.473", "Ge -0.012 1.967 3.473", "Ge -0.012 -0.027 4.898", "Ge 4.001 3.987 4.898", "Ge 4.001 -0.027 4.877", "Ge -0.012 3.987 4.877", "Ge 2.000 -0.027 6.304", "Ge 6.013 3.986 6.305", "Ge 6.003 -0.027 6.304", "Ge 1.990 3.986 6.305", "Ge 1.995 1.979 7.720", "Ge 6.008 5.994 7.720", "Ge 1.995 5.994 7.720", "Ge 6.008 1.979 7.720", "Ge 4.001 1.981 9.138", "Ge -0.012 5.996 9.137", "Ge 4.001 5.991 9.138", "Ge -0.012 1.977 9.137", "Ge -0.012 -0.027 10.556", "Ge 4.001 3.986 10.555", "Ge 4.001 -0.027 10.553", "Ge -0.012 3.986 10.549", "Ge 1.995 -0.028 11.972", "Ge 6.010 3.986 11.969", "Ge 6.008 -0.028 11.972", "Ge 1.993 3.986 11.969", "Ge 1.993 1.981 13.387", "Ge 6.010 5.991 13.387", "Ge 1.993 5.991 13.387", "Ge 6.010 1.981 13.387", "Ge 4.001 1.982 14.801", "Ge -0.012 5.991 14.807", "Ge 4.001 5.989 14.801", "Ge -0.012 1.980 14.807", "Ge -0.012 -0.028 16.220", "Ge 4.001 3.985 16.221", "Ge 4.001 -0.028 16.209", "Ge -0.012 3.985 16.227", "Ge 2.000 -0.028 17.629", "Ge 6.005 3.985 17.643", "Ge 6.003 -0.028 17.628", "Ge 1.998 3.985 17.642", "Ge 2.002 1.971 19.050", "Ge 6.001 5.999 19.050", "Ge 2.001 5.999 19.050", "Ge 6.001 1.971 19.051", "Ge 4.001 1.971 20.480", "Ge -0.013 6.005 20.451", "Ge 4.001 5.998 20.479", "Ge -0.012 1.964 20.451", "Ge -0.013 -0.029 21.890", "Ge 4.001 3.985 21.891", "Ge 4.001 -0.029 21.919", "Ge -0.013 3.985 21.832", "Ge 1.981 -0.030 23.326", "Ge 6.036 3.984 23.264", "Ge 6.021 -0.029 23.325", "Ge 1.965 3.985 23.263", "Ge 1.969 2.010 24.726", "Ge 6.033 5.958 24.727", "Ge 1.968 5.958 24.727", "Ge 6.033 2.009 24.728", "Ge 4.001 2.069 26.061", "Ge -0.013 6.029 26.198", "Ge 4.001 5.901 26.061", "Ge -0.012 1.940 26.198", "Ga -0.012 -0.029 27.640", "Ga 4.001 3.985 27.598", "In 4.000 -0.028 27.617", "Ge -0.013 3.985 27.558", "As 1.906 -0.029 29.144", "As 6.022 3.985 29.051", "As 6.096 -0.027 29.143", "As 1.979 3.985 29.051", "Ga 1.960 1.983 30.511", "Ga 6.042 5.988 30.510", "Ga 1.961 5.987 30.511", "Ga 6.040 1.983 30.511", "As 4.001 1.997 31.890", "As -0.012 5.968 31.958", "As 4.002 5.974 31.889", "As -0.013 2.003 31.958", "Ga -0.012 -0.028 33.334", "Ga 4.001 3.986 33.326", "Ga 4.001 -0.028 33.293", "Ga -0.013 3.986 33.380", "As 2.005 -0.028 34.733", "As 5.995 3.986 34.760", "As 5.998 -0.028 34.733", "As 2.008 3.986 34.760", "Ga 2.002 1.972 36.155", "Ga 6.000 5.999 36.155", "Ga 2.002 5.999 36.155", "Ga 6.001 1.972 36.155", "As 4.001 1.974 37.575", "As -0.012 5.997 37.560", "As 4.001 5.997 37.575", "As -0.012 1.975 37.560", "Ga -0.012 -0.028 38.975", "Ga 4.001 3.986 38.977", "Ga 4.001 -0.028 38.986", "Ga -0.012 3.986 38.967", "As 1.991 -0.028 40.392", "As 6.010 3.986 40.386", "As 6.011 -0.028 40.392", "As 1.992 3.986 40.386", "Ga 1.993 1.980 41.798", "Ga 6.009 5.991 41.797", "Ga 1.993 5.991 41.798", "Ga 6.009 1.980 41.798", "As 4.001 1.979 43.208", "As -0.012 5.991 43.212", "As 4.001 5.992 43.208", "As -0.012 1.981 43.212", "Ga -0.013 -0.028 44.617", "Ga 4.001 3.986 44.617", "Ga 4.001 -0.028 44.618", "Ga -0.013 3.986 44.622", "As 1.993 -0.028 46.030", "As 6.006 3.986 46.032", "As 6.009 -0.028 46.030", "As 1.997 3.986 46.032", "Ga 1.995 1.979 47.440", "Ga 6.007 5.993 47.440", "Ga 1.995 5.993 47.440", "Ga 6.007 1.979 47.440", "As 4.001 1.974 48.852", "As -0.013 5.988 48.852", "As 4.001 5.999 48.852", "As -0.013 1.985 48.852", "Ga -0.013 -0.027 50.248", "Ga 4.001 3.986 50.248", "Ga 4.001 -0.027 50.274", "Ga -0.013 3.986 50.273", "As 1.980 -0.027 51.675", "As 5.993 3.987 51.674", "As 6.022 -0.027 51.675", "As 2.009 3.986 51.674", "Ga 1.994 1.980 53.083", "Ga 6.008 5.993 53.083", "Ga 1.994 5.993 53.083", "Ga 6.008 1.980 53.083", "As 4.001 1.970 54.496", "As -0.012 5.984 54.496", "As 4.001 6.003 54.496", "As -0.012 1.989 54.496", "Ga -0.012 -0.027 55.946", "Ga 4.001 3.987 55.946", "Ge 4.001 -0.027 55.968", "Ge -0.012 3.987 55.968"]}, "run_times": ["r²SCAN relaxation in our DFT code, 14 runs (160 atoms): 316 to 739 s each on 16 vCPUs (AMD EPYC).", "search of the dopant's sites with the learned potential PET-MAD (160 atoms): 187 s on 16 vCPUs (Intel Xeon).", "r²SCAN single point in our DFT code, 11 runs (160 atoms): 253 to 693 s each on 32 vCPUs (AMD EPYC).", "HSE06 single point in our DFT code, 6 runs (160 atoms): 139 to 214 s each on 32 vCPUs (AMD EPYC).", "r²SCAN single point in our DFT code, 6 runs (160 atoms): 77 to 191 s each on 16 vCPUs (AMD EPYC).", "r²SCAN relaxation in our DFT code, 3 runs (320 atoms): 435 to 525 s each on 32 vCPUs (AMD EPYC).", "r²SCAN single point in our DFT code, 3 runs (320 atoms): 806 to 1,804 s each on 60 vCPUs (Intel Xeon).", "r²SCAN band edges of a bulk crystal in our DFT code, 4 runs (2 atoms): 4 to 8 s each on 16 vCPUs (AMD EPYC).", "HSE06 band edges of a bulk crystal in our DFT code, 2 runs (2 atoms): 6 to 7 s each on 16 vCPUs (AMD EPYC)."]}